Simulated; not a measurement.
{"material": "amorphous Mg₀.₈Zr₀.₂O₁.₂ on 4H-SiC", "family": "amorphous insulators on GaN and silicon carbide", "design": {"channel": "4H-SiC", "host": "Mg", "guest": "Zr", "share": 0.2, "nitrogen": 0}, "what": "one cell of amorphous Mg₀.₈Zr₀.₂O₁.₂", "formula": "Mg44Zr11O66", "method": "Quenched from the melt with the learned potential PET-MAD, which also gave the vibrations, and relaxed with its cell in r²SCAN (our DFT code). The gap with vibrations is from one snapshot, so its difference from the gap at rest is noisy. A gap is at Γ. It passes over one filled level for every 20 anions, and up to as many empty ones that are spread over fewer than ten atoms. The optical permittivity is from r²SCAN in VASP.", "check_against_measurements": {"summary": "Barriers for holes were compared with 18 photoemission values from three groups, mostly of simple oxides on GaN. A change of insulator within one group's values was 0.63 eV off, against 1.03 eV for predicting no change, but among the metal oxides alone it was hardly better than predicting no change. Barriers for electrons failed the same check (1.6 eV off, no better than no change), and oxynitrides, the interface's own dipole and the other properties are unchecked.", "properties": {"barrier for holes": {"bar": "missed, with an error in a change of 0.63 eV, where 0.5 was allowed and predicting no change gives 1.03", "least_change_taken_as_resolved": "0.65 eV"}}, "failed": {"barrier for electrons": "an error in a change of 1.63 eV, against a bar of 0.50 and 1.60 for predicting no change"}}, "caveats": ["The hybrid's gaps of these glasses can miss those of real films by about 2 eV either way. Silica's is 9.9 eV against a measured 8.9 (Afanas'ev and Stesmans, 2000), and MgO's barriers on GaN are 2.3 eV for holes and 0.1 for electrons, against a measured 1.2 and 2.8 (Supardan and colleagues, 2019)."], "caution": "Some of these results are doubtful; see the notes after them.", "quench_ps": 14.4, "partly_crystallised": false, "density_g_cm3": 3.573, "optical_permittivity_zz": 3.26, "gap_ev": {"r2scan": 3.956, "hse06": 4.921, "dielectric_dependent_pbe0": 6.187, "dielectric_dependent_pbe0_with_vibrations": 5.956}, "cations": {"Mg": {"anions_around": 4.523, "median_bond_angstrom": 2.012}, "Zr": {"anions_around": 6.0, "median_bond_angstrom": 2.123}}, "largest_force_left_ev_angstrom": 0.046, "structure_from_learned_potential": {"lattice_angstrom": [[11.325, 0.0, 0.0], [0.0, 11.325, 0.0], [0.0, 0.0, 11.325]], "sites_fractional": [["O", 0.8617, 0.4497, 0.3662], ["O", 0.6249, 0.0579, 0.6457], ["O", 0.3869, 0.0939, 0.6126], ["O", 0.0069, 0.2897, 0.4905], ["O", 0.2167, 0.7816, 0.2927], ["O", 0.7161, 0.4475, 0.9125], ["O", 0.2236, 0.9393, 0.7509], ["Mg", 0.773, 0.3276, 0.798], ["Zr", 0.7947, 0.0277, 0.6002], ["Zr", 0.8764, 0.1005, 0.8885], ["O", 0.4322, 0.8671, 0.4991], ["O", 0.7266, 0.8675, 0.1819], ["O", 0.45, 0.1972, 0.8194], ["O", 0.7612, 0.6948, 0.8304], ["Mg", 0.3349, 0.2829, 0.9419], ["O", 0.4304, 0.0243, 0.2181], ["Mg", 0.9069, 0.6529, 0.9219], ["Mg", 0.7093, 0.1224, 0.3585], ["Zr", 0.8489, 0.3823, 0.5468], ["Mg", 0.8512, 0.691, 0.6849], ["O", 0.0135, 0.2328, 0.8933], ["Mg", 0.1604, 0.0855, 0.8402], ["Mg", 0.6028, 0.5108, 0.5712], ["Mg", 0.8252, 0.4539, 0.045], ["Mg", 0.5513, 0.9894, 0.4992], ["Zr", 0.1011, 0.3856, 0.803], ["Mg", 0.9324, 0.8966, 0.9999], ["Zr", 0.1557, 0.7922, 0.1091], ["O", 0.5801, 0.4582, 0.4045], ["Mg", 0.0027, 0.202, 0.6561], ["Mg", 0.1372, 0.4118, 0.5033], ["Mg", 0.3379, 0.8197, 0.8265], ["Zr", 0.3426, 0.2617, 0.6758], ["O", 0.988, 0.9838, 0.3504], ["Mg", 0.1318, 0.6646, 0.8536], ["Zr", 0.5688, 0.9329, 0.1346], ["Mg", 0.3686, 0.145, 0.4424], ["O", 0.7848, 0.1876, 0.5045], ["O", 0.1377, 0.4804, 0.6618], ["O", 0.1523, 0.8315, 0.5547], ["Mg", 0.2076, 0.2589, 0.3307], ["O", 0.2097, 0.3701, 0.0407], ["Mg", 0.699, 0.7071, 0.123], ["O", 0.7866, 0.9444, 0.909], ["O", 0.9345, 0.3628, 0.7086], ["Mg", 0.8573, 0.8945, 0.289], ["Zr", 0.0484, 0.8934, 0.6855], ["O", 0.0382, 0.5241, 0.9103], ["O", 0.0891, 0.194, 0.2341], ["Mg", 0.4168, 0.3958, 0.4328], ["Mg", 0.5587, 0.1769, 0.9581], ["O", 0.485, 0.5516, 0.9479], ["Mg", 0.9654, 0.1357, 0.4179], ["Mg", 0.0463, 0.0317, 0.1947], ["O", 0.2582, 0.0159, 0.4112], ["O", 0.8401, 0.6206, 0.0789], ["O", 0.4988, 0.0158, 0.9886], ["O", 0.303, 0.7597, 0.9972], ["Mg", 0.5151, 0.6247, 0.3537], ["O", 0.4707, 0.2961, 0.0622], ["O", 0.4722, 0.3474, 0.5935], ["Mg", 0.3632, 0.8926, 0.3266], ["Mg", 0.9369, 0.6891, 0.199], ["O", 0.4992, 0.8594, 0.7644], ["O", 0.2689, 0.2894, 0.4972], ["O", 0.0425, 0.763, 0.9629], ["Zr", 0.7999, 0.2097, 0.1301], ["Mg", 0.6078, 0.2338, 0.5697], ["Mg", 0.7, 0.4652, 0.2879], ["Zr", 0.2145, 0.5948, 0.3217], ["O", 0.9808, 0.8522, 0.1607], ["O", 0.7224, 0.9589, 0.4331], ["O", 0.6539, 0.1126, 0.1826], ["O", 0.8561, 0.1975, 0.2919], ["Mg", 0.5006, 0.7474, 0.6157], ["O", 0.8356, 0.1551, 0.7276], ["O", 0.5446, 0.148, 0.4162], ["Mg", 0.3314, 0.0385, 0.0713], ["O", 0.1889, 0.9598, 0.1246], ["Mg", 0.4989, 0.1882, 0.2306], ["O", 0.609, 0.6871, 0.4912], ["O", 0.0911, 0.6217, 0.1732], ["Mg", 0.0967, 0.2328, 0.0561], ["O", 0.5808, 0.7805, 0.0147], ["O", 0.2391, 0.1434, 0.9771], ["O", 0.373, 0.2859, 0.2927], ["Mg", 0.745, 0.7832, 0.4686], ["O", 0.3565, 0.5646, 0.4217], ["Mg", 0.2936, 0.9465, 0.5762], ["O", 0.0129, 0.9854, 0.8426], ["O", 0.2975, 0.3903, 0.8082], ["Mg", 0.3859, 0.5417, 0.7908], ["O", 0.3377, 0.5606, 0.1773], ["Mg", 0.1281, 0.9002, 0.3979], ["O", 0.7112, 0.3669, 0.1475], ["O", 0.096, 0.596, 0.4594], ["O", 0.7348, 0.2062, 0.9464], ["O", 0.2735, 0.6729, 0.7565], ["O", 0.8353, 0.5627, 0.5736], ["O", 0.9875, 0.0412, 0.5895], ["O", 0.4728, 0.7913, 0.2226], ["O", 0.5269, 0.5929, 0.7039], ["Mg", 0.9269, 0.5986, 0.4333], ["Mg", 0.1576, 0.6532, 0.614], ["Mg", 0.6542, 0.8388, 0.8649], ["Mg", 0.9812, 0.3404, 0.2846], ["O", 0.1466, 0.4213, 0.313], ["Mg", 0.5843, 0.4331, 0.0424], ["O", 0.8398, 0.8498, 0.6162], ["O", 0.6995, 0.3678, 0.6417], ["Mg", 0.4854, 0.0368, 0.7515], ["O", 0.86, 0.7285, 0.3489], ["O", 0.5932, 0.5806, 0.1809], ["Zr", 0.4432, 0.6682, 0.0816], ["Mg", 0.0847, 0.4781, 0.0781], ["Mg", 0.6322, 0.5776, 0.8392], ["O", 0.9518, 0.3575, 0.1095], ["O", 0.1632, 0.2187, 0.7193], ["Mg", 0.3381, 0.388, 0.1557], ["O", 0.9257, 0.0822, 0.0697], ["O", 0.0198, 0.7175, 0.7256]]}, "structure_after_r2scan": {"lattice_angstrom": [[11.092, 0.062, -0.028], [0.062, 11.34, -0.035], [-0.028, -0.035, 11.561]], "sites_fractional": [["O", 0.8609, 0.456, 0.3623], ["O", 0.6254, 0.0566, 0.6393], ["O", 0.3787, 0.0936, 0.6108], ["O", 0.0051, 0.2934, 0.4893], ["O", 0.2077, 0.7798, 0.2987], ["O", 0.7281, 0.4472, 0.9023], ["O", 0.2275, 0.9355, 0.7512], ["Mg", 0.7854, 0.3309, 0.7878], ["Zr", 0.8005, 0.0295, 0.5932], ["Zr", 0.8728, 0.1056, 0.8879], ["O", 0.4345, 0.8651, 0.5028], ["O", 0.7188, 0.8667, 0.1879], ["O", 0.4433, 0.1877, 0.8143], ["O", 0.764, 0.6985, 0.8301], ["Mg", 0.3265, 0.2761, 0.9414], ["O", 0.4242, 0.0318, 0.2211], ["Mg", 0.9116, 0.6579, 0.9215], ["Mg", 0.7106, 0.1235, 0.3589], ["Zr", 0.8458, 0.387, 0.5369], ["Mg", 0.8525, 0.6895, 0.6859], ["O", 0.9973, 0.2492, 0.8927], ["Mg", 0.1652, 0.0804, 0.8348], ["Mg", 0.595, 0.503, 0.5799], ["Mg", 0.8302, 0.4564, 0.0403], ["Mg", 0.5523, 0.9882, 0.4948], ["Zr", 0.0959, 0.3883, 0.7979], ["Mg", 0.9358, 0.904, 0.0025], ["Zr", 0.1582, 0.7887, 0.1131], ["O", 0.5922, 0.4492, 0.4124], ["Mg", 0.0021, 0.2031, 0.6475], ["Mg", 0.139, 0.413, 0.4999], ["Mg", 0.3438, 0.8183, 0.8294], ["Zr", 0.3395, 0.2627, 0.6754], ["O", 0.981, 0.9866, 0.3516], ["Mg", 0.1441, 0.6714, 0.8655], ["Zr", 0.561, 0.9329, 0.1354], ["Mg", 0.3564, 0.136, 0.4464], ["O", 0.7837, 0.1879, 0.5032], ["O", 0.1494, 0.4734, 0.6579], ["O", 0.1476, 0.8266, 0.5613], ["Mg", 0.216, 0.2759, 0.3157], ["O", 0.2124, 0.3621, 0.0503], ["Mg", 0.6993, 0.7082, 0.1277], ["O", 0.7833, 0.9508, 0.9195], ["O", 0.938, 0.3657, 0.6982], ["Mg", 0.8509, 0.8956, 0.2917], ["Zr", 0.0456, 0.8897, 0.6908], ["O", 0.047, 0.5262, 0.9117], ["O", 0.0876, 0.1925, 0.2476], ["Mg", 0.4229, 0.389, 0.4303], ["Mg", 0.5517, 0.1621, 0.9511], ["O", 0.492, 0.543, 0.954], ["Mg", 0.9828, 0.1461, 0.3995], ["Mg", 0.0479, 0.0294, 0.1986], ["O", 0.2482, 0.0066, 0.416], ["O", 0.8404, 0.6232, 0.0755], ["O", 0.4883, 0.0092, 0.992], ["O", 0.2964, 0.746, 0.9921], ["Mg", 0.5229, 0.617, 0.368], ["O", 0.4708, 0.2868, 0.049], ["O", 0.4698, 0.3503, 0.5965], ["Mg", 0.3501, 0.8966, 0.3204], ["Mg", 0.9349, 0.6918, 0.1984], ["O", 0.5045, 0.8589, 0.7656], ["O", 0.2704, 0.2866, 0.4872], ["O", 0.0437, 0.7675, 0.9685], ["Zr", 0.7957, 0.2126, 0.1297], ["Mg", 0.6094, 0.2328, 0.5687], ["Mg", 0.6982, 0.4663, 0.2826], ["Zr", 0.2153, 0.5956, 0.3237], ["O", 0.9782, 0.8554, 0.1619], ["O", 0.7231, 0.957, 0.4324], ["O", 0.6545, 0.1124, 0.1864], ["O", 0.8512, 0.2088, 0.2904], ["Mg", 0.5036, 0.7464, 0.6221], ["O", 0.8346, 0.1542, 0.7273], ["O", 0.5388, 0.1487, 0.4165], ["Mg", 0.3256, 0.0419, 0.074], ["O", 0.1925, 0.9553, 0.1317], ["Mg", 0.4987, 0.1868, 0.2361], ["O", 0.6124, 0.6821, 0.502], ["O", 0.0909, 0.622, 0.1741], ["Mg", 0.0855, 0.2326, 0.0541], ["O", 0.5821, 0.7757, 0.0152], ["O", 0.2278, 0.1392, 0.9767], ["O", 0.3822, 0.303, 0.2813], ["Mg", 0.7471, 0.781, 0.4722], ["O", 0.3619, 0.5584, 0.4178], ["Mg", 0.2899, 0.9404, 0.5759], ["O", 0.0118, 0.9891, 0.8436], ["O", 0.2978, 0.3869, 0.8132], ["Mg", 0.3869, 0.5378, 0.7954], ["O", 0.3338, 0.5629, 0.175], ["Mg", 0.1154, 0.8924, 0.4071], ["O", 0.7085, 0.3746, 0.1384], ["O", 0.1019, 0.5973, 0.4642], ["O", 0.7256, 0.2064, 0.9508], ["O", 0.2787, 0.6723, 0.7578], ["O", 0.8453, 0.5645, 0.5718], ["O", 0.9925, 0.0385, 0.5943], ["O", 0.4508, 0.8036, 0.2055], ["O", 0.5285, 0.5916, 0.711], ["Mg", 0.9312, 0.6006, 0.4313], ["Mg", 0.1578, 0.6487, 0.6219], ["Mg", 0.6563, 0.8404, 0.8705], ["Mg", 0.9782, 0.3482, 0.2816], ["O", 0.1392, 0.4283, 0.3144], ["Mg", 0.5927, 0.405, 0.0099], ["O", 0.8443, 0.8494, 0.6167], ["O", 0.7013, 0.3681, 0.6397], ["Mg", 0.4832, 0.0323, 0.7382], ["O", 0.8628, 0.731, 0.3497], ["O", 0.5928, 0.5979, 0.2046], ["Zr", 0.4458, 0.6644, 0.0847], ["Mg", 0.0908, 0.4785, 0.0785], ["Mg", 0.6364, 0.582, 0.8437], ["O", 0.9549, 0.36, 0.1109], ["O", 0.1604, 0.2177, 0.7223], ["Mg", 0.3547, 0.3941, 0.1425], ["O", 0.9337, 0.0933, 0.0687], ["O", 0.0214, 0.7155, 0.7367]]}, "notes_on_the_results": {"known_limit": "Against 12 measured cases on GaN and SiC, ten of this method's conduction edges were within about 0.8 eV, as often high as low. MgO's was about 3 eV too low, and that of an oxide of Al and Ti 1.5 eV too high. So a change in the barrier for electrons between insulators was no better than predicting none. "}, "run_times": ["r²SCAN and HSE06 on the channel's crystal in our DFT code (8 atoms): 8 s on 16 vCPUs (Intel Xeon).", "melt, quench and vibrations of the glass with PET-MAD, 6 runs (121 atoms): 2,193 to 2,512 s each on 4 vCPUs (AMD EPYC).", "r²SCAN relaxation of the glass in our DFT code, 6 runs (121 atoms): 112 to 251 s each on 16 vCPUs (AMD EPYC, Intel Xeon).", "levels of the glass in our DFT code, once with HSE06 and twice with dielectric-dependent PBE0, 6 runs (121 atoms): 283 to 977 s each on 16 vCPUs (AMD EPYC, Intel Xeon).", "melt and quench of the insulator on the channel with PET-MAD, 10 runs (290 atoms): 828 to 1,618 s each on 16 vCPUs (AMD EPYC, Intel Xeon).", "r²SCAN relaxation of the stack in our DFT code, 10 runs (386 atoms): 156 to 354 s each on 16 vCPUs (AMD EPYC, Intel Xeon)."]}